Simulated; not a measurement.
{"formula": "YMnO3", "space_group": "P6_3/mmc", "property": "infrared spectrum", "method": {"name": "r²SCAN+U (U = 1.7 eV on Mn), from the harmonic vibrations at Γ and the Born charges, with those charges from Berry phases, and with the electronic permittivity in HSE06", "program": "dft", "known_error": "In our tests of r²SCAN on 200 measured infrared and Raman lines of 41 crystals, half of the frequencies were within 1.6% and nine in ten within 7%, soft ones worst, but no intensity was compared with a measurement; none of those tests was on a magnet."}, "notes": ["In our tests HSE06's electronic permittivity was 5% below the measured one in MnO, and 7 to 25% below PBEsol+U's in four oxides.", "By symmetry, the optical modes are A1g + E1g + 3E2g, seen in Raman spectra alone; 3A2u + 3E1u, seen in infrared spectra alone; and 3B1g + 2B2u + 2E2u, seen in neither.", "Only a few kinds of bond are examined in naming a mode's motion, so it may also stretch others.", "The magnetic order has less symmetry than the atoms, and the modes are averaged over its domains, so any splitting that it causes is left out.", "The lines are at their harmonic, transverse frequencies. Stability away from Γ wasn't calculated. Intensities are areas, averaged over directions and for a mole of the formula as it's written. A relative one has the largest as 100, and is null where symmetry forbids the line. Brackets give the direction of the field that is absorbed. Only the main shares of the kinetic energy are given.", "The remaining notes are on the crystal's structure and ground state.", "A real form can lie above another if it is made at high pressure or temperature. DFT can also misrank two forms, as r²SCAN puts rutile above anatase, and hcp Co above bcc.", "In our tests on oxides, the gap in r²SCAN with a U missed measured ones by 0.5 eV on average, and was about as often too wide as too narrow.", "r²SCAN+U can choose the wrong magnetic order, or give one to a crystal that really has none."], "caution": "Some of these results are doubtful; see the notes after them.", "values": {"infrared_active_lines": 6, "strongest_line_cm-1": 226, "its_intensity_km_per_mol": 1899, "total_intensity_km_per_mol": 5015, "highest_polar_longitudinal_frequency_cm-1": 780, "lines": [{"frequency_cm-1": 102, "symmetry": "A2u (∥ c)", "relative_intensity": 21, "raman_active": false, "kinetic_energy": "O 51%, Y 42%"}, {"frequency_cm-1": 106, "symmetry": "E2u", "relative_intensity": null, "raman_active": false, "kinetic_energy": "Y 84%, O 16%"}, {"frequency_cm-1": 138, "symmetry": "E2g", "relative_intensity": null, "raman_active": true, "kinetic_energy": "Mn 96%"}, {"frequency_cm-1": 156, "symmetry": "E1u (⊥ c)", "relative_intensity": 11, "raman_active": false, "kinetic_energy": "Mn 68%, Y 30%"}, {"frequency_cm-1": 163, "symmetry": "B1g", "relative_intensity": null, "raman_active": false, "kinetic_energy": "O 53%, Mn 47%"}, {"frequency_cm-1": 190, "symmetry": "B2u", "relative_intensity": null, "raman_active": false, "kinetic_energy": "Y 95%"}, {"frequency_cm-1": 216, "symmetry": "E2g", "relative_intensity": null, "raman_active": true, "kinetic_energy": "O 97%", "motion": "stretches Mn–O"}, {"frequency_cm-1": 226, "symmetry": "E1u (⊥ c)", "relative_intensity": 100, "raman_active": false, "kinetic_energy": "O 86%", "motion": "stretches Mn–O"}, {"frequency_cm-1": 361, "symmetry": "E2u", "relative_intensity": null, "raman_active": false, "kinetic_energy": "O 84%, Y 16%"}, {"frequency_cm-1": 386, "symmetry": "E1u (⊥ c)", "relative_intensity": 51, "raman_active": false, "kinetic_energy": "O 86%"}, {"frequency_cm-1": 397, "symmetry": "B1g", "relative_intensity": null, "raman_active": false, "kinetic_energy": "O 72%, Mn 28%"}, {"frequency_cm-1": 414, "symmetry": "A2u (∥ c)", "relative_intensity": 0, "raman_active": false, "kinetic_energy": "O 60%, Mn 28%"}, {"frequency_cm-1": 432, "symmetry": "E1g", "relative_intensity": null, "raman_active": true, "kinetic_energy": "O 100%"}, {"frequency_cm-1": 448, "symmetry": "E2g", "relative_intensity": null, "raman_active": true, "kinetic_energy": "O 99%"}, {"frequency_cm-1": 547, "symmetry": "A2u (∥ c)", "relative_intensity": 82, "raman_active": false, "kinetic_energy": "O 65%, Mn 35%", "motion": "stretches Mn–O"}, {"frequency_cm-1": 687, "symmetry": "B2u", "relative_intensity": null, "raman_active": false, "kinetic_energy": "O 95%", "motion": "stretches Mn–O"}, {"frequency_cm-1": 699, "symmetry": "A1g", "relative_intensity": null, "raman_active": true, "kinetic_energy": "O 100%", "motion": "stretches Mn–O"}, {"frequency_cm-1": 774, "symmetry": "B1g", "relative_intensity": null, "raman_active": false, "kinetic_energy": "O 76%, Mn 24%", "motion": "stretches Mn–O"}]}, "structure": {"cell": {"a": 3.582, "c": 11.252}, "sites": [["Y", "2a", 0, 0, 0], ["Mn", "2c", "1/3", "2/3", 0.25], ["O", "2b", 0, 0, 0.25], ["O", "4f", "1/3", "2/3", 0.0846]], "relaxed_in": "r²SCAN+U (U = 1.7 eV on Mn)", "starting_structure": "a calculated one from the Materials Project"}, "ground_state": {"method": "r²SCAN+U", "program": "dft", "energy_above_hull_meV_per_atom": 22, "magnetic_order": "antiferromagnetic"}, "notes_on_the_results": {"notes": ["The second strongest line, at 547 cm⁻¹, is 82% as strong as the strongest, so a small error could make them change places.", "The Born charges, as means over directions and each element's atoms, are 3.97 for Y, 3.61 for Mn and −2.53 for O. A line's dipole needn't follow from the mean Born charges, since their principal values run from −3.34 to −1.42 for O.", "The remaining notes are on the crystal's structure and ground state.", "The crystal lies 22 meV per atom above another structure of this formula, a measured one (COD 2011820) in space group P6_3cm.", "In its magnetic order, a distortion strains the crystal by up to 0.3%, which is averaged out in the structure that is given."]}, "run_times": {"this_property": ["r²SCAN+U finite-difference Γ-point phonons with their ground state (20 atoms, 135 k-points, spin-polarised): 8.9 min on 16 vCPUs (Intel Xeon).", "r²SCAN+U single point with Berry-phase polarisation, 13 runs (20 atoms, 264 k-points, spin-polarised): 19 s to 1.7 min each on 16 vCPUs, summing to 11 min.", "HSE06 single point (20 atoms, 30 k-points, spin-polarised): 2.5 min on 16 vCPUs (Intel Xeon).", "HSE06 DFPT permittivity and Born charges with their ground state (20 atoms, 30 k-points, further k-points of its own for the field's response, spin-polarised): 12 min on 32 vCPUs (AMD EPYC).", "Together these used 12 vCPU-hours."]}}